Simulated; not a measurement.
{"formula": "Hg2TcO2F4", "space_group": "C2/m", "property": "magnetic ground state among collinear orders", "method": {"name": "r²SCAN+rVV10", "program": "dft", "known_error": "On insulators without a U in our tests, it told rightly whether a magnet has a net moment or is an antiferromagnet in 124 of 135, missed measured ordered moments by 0.4 μB on average, and gave an order to 9 of 22 that really have none. Its competing phases and elements may have used any of our builds. Put on one zero, their energies agreed within 0.13 meV per atom in nine of ten, but about one magnetic run in fifty ended in another state."}, "notes": ["The moments are spins alone, and a site's is that within a sphere whose radius is about 0.4 of its atom's shortest bond. That holds only a third to three quarters of a 4d or 5d ion's spin.", "The values with spin–orbit coupling rest on a further run, with no atom moved and the spins started along c. All the others leave it out.", "Without a U, the gap in r²SCAN+rVV10 of a compound with moments on an open d shell can be several times too narrow."], "caution": "Some of these results are doubtful; see the notes after them.", "structure": {"cell": {"a": 8.086, "b": 7.593, "c": 4.617, "beta": 107.86}, "sites": [["Hg", "4i", 0.3809, 0, 0.7466], ["Tc", "2a", 0, 0, 0], ["O", "4i", 0.1922, 0, 0.3091], ["F", "8j", 0.0981, 0.1766, 0.8039]], "relaxed_in": "r²SCAN+rVV10", "starting_structure": "a calculated one from the Alexandria database"}, "values": {"magnetic_order": "antiferromagnetic", "kind_of_order_is_decided_in_this_method": true, "net_moment_μB_per_formula_unit": 0.0, "site_moments_μB": {"Tc": [0.52, -0.52], "O": [0.06, -0.06], "F": [0.06, -0.06]}, "with_spin_orbit": {"sizes_of_spin_moments_μB": {"Tc": 0.52}}, "without_it_on_the_same_k_points": {"sizes_of_spin_moments_μB": {"Tc": 0.52}}, "list_of_orders": [{"order": "the ground state's order (spins opposed in none of the Tc–Tc pairs at 4.62 Å and all at 5.55 Å)", "energy_meV_per_magnetic_atom": -1.1}, {"order": "spins opposed in none of the Tc–Tc pairs at 4.62 Å and half at 5.55 Å", "energy_meV_per_magnetic_atom": -0.9}, {"order": "parallel spins", "energy_meV_per_magnetic_atom": 0}, {"order": "spins opposed in all of the Tc–Tc pairs at 4.62 Å and all at 5.55 Å", "energy_meV_per_magnetic_atom": 0.5}]}, "ground_state": {"method": "r²SCAN+rVV10", "program": "dft", "energy_above_hull_meV_per_atom": 66}, "notes_on_the_results": {"notes": ["By their coarse meshes of k-points, the list's energies can be several meV off.", "Spins are parallel out to 4.62 Å, and opposed in all of the Tc–Tc pairs at 5.55 Å and in all at 6.37 Å. The spins form alternating (100) layers, 3.8 Å apart.", "This is the lowest state found from 11 collinear starts. The list's distances and energies, per Tc, are from rougher runs with fewer k-points, on the structure relaxed from parallel spins. With the full k-points, and relaxed only where that promised a gain, this state lies 1.1 meV per Tc below parallel spins. Relaxing this order promised next to no gain, so its structure is the one to which the parallel start relaxed. The list leaves out further states, from +0.7 up."]}}